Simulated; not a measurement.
{"formula": "Zr3Pd4Sb4", "space_group": "Pm", "property": "Bader charges", "method": {"name": "r²SCAN, with Bader's analysis of the density", "program": "our DFT code", "known_error": "In our tests on over 100 crystals, our DFT code's and VASP's mean charges of an element differed by 0.01 e in the median, and by about 0.3 e at most, in perchlorates, where our DFT code's match a calculation with all the electrons."}, "notes": ["Sites are numbered by element in the order of the structure's list, and are given only where an element's atoms differ by 0.05 e or more.", "A Bader charge is not an oxidation state: in a salt it's usually smaller, and in an alloy it also counts how the atoms share the space.", "Our own script averages the atoms' charges, and gives any maximum of the density on a bond between two like atoms of a non-metal or metalloid to those atoms.", "Electrons between the atoms, as in an electride, count as an atom's unless the density has a maximum there.", "The values leave out spin–orbit coupling."], "values": {"mean_charges_e": {"Zr": 1.56, "Pd": -0.67, "Sb": -0.49}, "charges_of_unlike_sites_e": {"Zr1": 1.51, "Zr2": 1.54, "Zr3": 1.62, "Pd1": -0.65, "Pd2": -0.6, "Pd3": -0.72, "Pd4": -0.71, "Sb1": -0.46, "Sb2": -0.3, "Sb3": -0.49, "Sb4": -0.73}, "mean_basin_volumes_Å3": {"Zr": 15.4, "Pd": 20.0, "Sb": 26.3}}, "structure": {"cell": {"a": 6.907, "b": 4.193, "c": 7.987, "beta": 90.66}, "sites": [["Zr", "1a", 0, 0, 0], ["Zr", "1a", 0.4883, 0, 0.1052], ["Zr", "1b", 0.5602, 0.5, 0.5006], ["Pd", "1a", 0.4128, 0, 0.7389], ["Pd", "1a", 0.8797, 0, 0.3647], ["Pd", "1b", 0.1815, 0.5, 0.2336], ["Pd", "1b", 0.6573, 0.5, 0.864], ["Sb", "1a", 0.2702, 0, 0.4256], ["Sb", "1a", 0.8088, 0, 0.6854], ["Sb", "1b", 0.2616, 0.5, 0.8998], ["Sb", "1b", 0.777, 0.5, 0.1824]], "relaxed_in": "r²SCAN", "starting_structure": "a calculated one from the Open Quantum Materials Database"}, "ground_state": {"method": "r²SCAN", "program": "our DFT code", "energy_above_hull_meV_per_atom": 75, "magnetic_order": "none"}, "notes_on_the_results": {"notes": ["The remaining notes are on the crystal's structure and ground state.", "The crystal lies 75 meV per atom above another structure of this formula, one from OQMD in space group I-42m."]}, "run_times": {"this_property": ["Our DFT code, r²SCAN single point with Bader charges (11 atoms, 378 k-points): 25 s on 16 vCPUs (AMD EPYC)."]}}